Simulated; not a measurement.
{"formula": "U3Ni4P4", "space_group": "Immm", "property": "orbital make-up of the electronic states", "method": {"name": "r²SCAN, with Löwdin's projections of the states", "program": "our DFT code", "known_error": "In our tests on 61 crystals, our DFT code and VASP agreed within 0.05 eV on a centre and 1 point on a share nine times in ten, but another choice of orbitals often changes a share by 10 to 60% of itself, and typically moves a centre by 0.1 eV, or by 0.3 for an early metal's d and 0.7 for a metal's p."}, "notes": ["Our DFT code projects the states on free atoms' orbitals, made orthogonal by Löwdin's method, and our own script averages over energy, so counts and shares are approximate.", "A shell's centre is the mean energy of the middle 80% of its filled states, over all its element's atoms, and its marks are the means around their 10% and 90% points. Its count includes its share of the bonds, so a formally empty shell has one too.", "Energies are from the Fermi level, and states are counted down to −12 eV, or −17 for U 6d and P 3p. A shell may have gaps between its marks, so its centre is a mean and needn't be a level. Weight in a distant band can pull a mark far out, and the centre too.", "In reality the 5f states of U are much changed by spin–orbit coupling and by correlation, which are left out, so their figures are only a rough guide.", "Densities of states are of both spins, and are converged to about 5%, except beside narrow peaks and in dips. Those at the Fermi level are averaged over about 0.1 eV, so beside a steep edge they take in its tail.", "The rest of the states lies in shells that aren't named, such as most elements' outer s, or in no orbital, as between the atoms. Most metals' empty p shells aren't projected on, so their neighbours' counts and shares take in part of that weight.", "The d shell of U is wide enough to take in part of the neighbours' states, so its weight in the filled states and at the Fermi level can be too high.", "The remaining notes are on the crystal's structure and ground state.", "A partly filled 5f shell has several states in r²SCAN, and a calculation can end in one that is up to 0.1 eV per atom above the lowest, with another gap and another ranking of the magnetic orders. In our tests, r²SCAN's volumes for metals with moments on uranium ran from 4% too small to 7% too large.", "DFT can miss strong correlation in the 5f bands of uranium, so the real states at the Fermi level may be quite different.", "r²SCAN can give a metal moments that are too large, or that the real one lacks, and can choose the wrong order."], "caution": "The crystal's structure or ground state is in some doubt; see the notes after the results.", "structure": {"cell": {"a": 3.927, "b": 3.961, "c": 22.409}, "sites": [["U", "2a", 0, 0, 0], ["U", "4j", 0.5, 0, 0.1495], ["Ni", "4i", 0, 0, 0.2493], ["Ni", "4j", 0.5, 0, 0.4044], ["P", "4i", 0, 0, 0.4475], ["P", "4j", 0.5, 0, 0.3044]], "relaxed_in": "r²SCAN", "starting_structure": "a calculated one from the Alexandria database"}, "values": {"filled_shells": {"U 6d": {"electrons_per_atom": 2.9, "centre_eV": null, "lower_mark_eV": null, "upper_mark_eV": -0.6}, "U 5f": {"electrons_per_atom": 3.0, "centre_eV": -0.72, "lower_mark_eV": -2.9, "upper_mark_eV": -0.1}, "Ni 3d": {"electrons_per_atom": 8.8, "centre_eV": -2.5, "lower_mark_eV": -4.4, "upper_mark_eV": -1.0}, "P 3p": {"electrons_per_atom": 3.5, "centre_eV": -4.6, "lower_mark_eV": -6.6, "upper_mark_eV": -1.5}}, "states_at_the_fermi_level_per_eV_per_atom": 0.9, "mean_states_per_eV_per_atom_in_ranges_from_the_fermi_level": {"−1.5 to 0 eV": 1.01, "−0.3 to 0 eV": 1.27, "0 to 0.3 eV": 0.56, "0 to 1.5 eV": 1.09}, "shares_at_the_fermi_level_percent": {"U 5f": 57, "Ni 3d": 19, "U 6d": 14, "P 3p": 7, "the rest": 3}, "states_at_the_fermi_level_per_eV_per_atom_of_its_element": {"U 6d": 0.45, "U 5f": 1.88, "Ni 3d": 0.47, "P 3p": 0.17}}, "ground_state": {"method": "r²SCAN", "program": "our DFT code", "energy_above_hull_meV_per_atom": 22, "magnetic_order": "antiferromagnetic", "kind_of_order_is_decided_in_this_method": false}, "notes_on_the_results": {"notes": ["Part of U 6d lies far down, among the s bands, which pull its lower mark down to −9.9 eV, and can pull its centre too, which comes out at −3.56 eV, so neither is given as a value.", "Within 1.5 eV of the Fermi level the density of states, per eV and atom and averaged over about 0.1 eV, is highest (2.23) at +1.20 eV. Within 1.5 eV of the Fermi level it is lowest (0.45) at +0.25 eV.", "The remaining notes are on the crystal's structure and ground state.", "The ground state's moments on uranium are the spins alone, without the orbital moments that spin–orbit coupling brings. The real moments on uranium, and their order, may be quite different, and in many such metals they vanish.", "The magnetic order is undecided, since the lowest states are too close to rank with confidence.", "In its magnetic order, a distortion strains the crystal by up to 0.7% and shifts atoms by up to 0.02 Å, which is averaged out in the structure that is given."]}, "run_times": {"this_property": ["Our DFT code, r²SCAN single point with density of states (22 atoms, 196 k-points, 864-point k-mesh for the density of states, spin-polarised): 19 min on 32 vCPUs (Intel Xeon)."]}}